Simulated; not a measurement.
{"formula": "VIr2Pd", "space_group": "Ama2", "property": "orbital make-up of the electronic states", "method": {"name": "r²SCAN, with Löwdin's projections of the states", "program": "our DFT code", "known_error": "In our tests on 61 crystals, our DFT code and VASP agreed within 0.05 eV on a centre and 1 point on a share nine times in ten, but another choice of orbitals often changes a share by 10 to 60% of itself, and typically moves a centre by 0.1 eV, or by 0.3 for an early metal's d and 0.7 for a metal's p."}, "notes": ["Our DFT code projects the states on free atoms' orbitals, made orthogonal by Löwdin's method, and our own script averages over energy, so counts and shares are approximate.", "A shell's centre is the mean energy of the middle 80% of its filled states, over all its element's atoms, and its marks are the means around their 10% and 90% points. Its count includes its share of the bonds, so a formally empty shell has one too.", "Energies are from the Fermi level, and states are counted down to −12 eV, or −17 for V 3d. A shell may have gaps between its marks, so its centre is a mean and needn't be a level. Weight in a distant band can pull a mark far out, and the centre too.", "Densities of states are of both spins, and are converged to about 5%, except beside narrow peaks and in dips. Those at the Fermi level are averaged over about 0.1 eV, so beside a steep edge they take in its tail.", "The rest of the states lies in shells that aren't named, such as most elements' outer s, or in no orbital, as between the atoms. Most metals' empty p shells aren't projected on, so their neighbours' counts and shares take in part of that weight.", "These states are calculated without spin–orbit coupling, which would split Ir 5d."], "values": {"filled_shells": {"V 3d": {"electrons_per_atom": 3.8, "centre_eV": -2.49, "lower_mark_eV": -5.8, "upper_mark_eV": -0.6}, "Ir 5d": {"electrons_per_atom": 7.9, "centre_eV": -3.68, "lower_mark_eV": -6.2, "upper_mark_eV": -1.1}, "Pd 4d": {"electrons_per_atom": 9.1, "centre_eV": -4.06, "lower_mark_eV": -6.2, "upper_mark_eV": -1.7}}, "states_at_the_fermi_level_per_eV_per_atom": 0.69, "mean_states_per_eV_per_atom_in_ranges_from_the_fermi_level": {"−1.5 to 0 eV": 0.83, "−0.3 to 0 eV": 0.57, "0 to 0.3 eV": 0.68, "0 to 1.5 eV": 1.2}, "shares_at_the_fermi_level_percent": {"Ir 5d": 41, "V 3d": 33, "Pd 4d": 18, "the rest": 9}, "states_at_the_fermi_level_per_eV_per_atom_of_its_element": {"V 3d": 0.9, "Ir 5d": 0.57, "Pd 4d": 0.49}}, "structure": {"cell": {"a": 4.342, "b": 9.452, "c": 5.423}, "sites": [["V", "4b", 0.25, 0.1708, 0], ["Ir", "4b", 0.25, 0.1694, 0.4949], ["Ir", "4b", 0.25, 0.4179, 0.7469], ["Pd", "4b", 0.25, 0.4171, 0.2514]], "relaxed_in": "r²SCAN", "starting_structure": "a calculated one from the Open Quantum Materials Database"}, "ground_state": {"method": "r²SCAN", "program": "our DFT code", "energy_above_hull_meV_per_atom": 84, "magnetic_order": "none"}, "notes_on_the_results": {"notes": ["Within 1.5 eV of the Fermi level the density of states, per eV and atom and averaged over about 0.1 eV, is highest (1.58) at +1.25 eV. Within 1.5 eV of the Fermi level it is lowest (0.47) at −0.25 eV."]}, "run_times": {"this_property": ["Our DFT code, r²SCAN single point with density of states (8 atoms, 8×8×8 k-mesh, 2,940-point k-mesh for the density of states): 37 s on 16 vCPUs (AMD EPYC)."]}}